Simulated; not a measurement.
{"formula": "Pb9As4S15", "space_group": "R3m", "property": "effective masses", "method": {"name": "r²SCAN+rVV10 without spin–orbit coupling or phonons, as the bare bands' conductivity masses, averaged over each edge's carriers at 300 K", "program": "The DFT code and BoltzTraP2 26.3.1", "known_error": "Without spin–orbit coupling, masses in compounds of Tl, Pb, Bi, Po or At can be far off, and in our tests on two lead chalcogenides were about four times the measured ones or more."}, "notes": ["A carrier's mass is the harmonic mean over directions.", "The distance to the next band is the least at one k-point, among the states within 0.1 eV of the edge.", "Spin–orbit coupling on its heavy atoms can change the masses markedly.", "Coordinates of k are in the reciprocal axes of the conventional cell.", "The remaining notes are on the crystal's structure and ground state.", "Without spin–orbit coupling, the gap in r²SCAN+rVV10 of a compound of Pb, Bi or Po can be far wider than the real one, as it is in PbTe and Bi₂Te₃.", "With spin–orbit coupling a gap in r²SCAN+rVV10 is usually too narrow, so it needn't be nearer the real one than the gap without."], "caution": "Some of these results are doubtful; see the notes after them.", "structure": {"cell": {"a": 17.784, "c": 7.796}, "sites": [["Pb", "9b", 0.0866, 0.9134, 0], ["Pb", "18c", 0.1083, 0.4228, 0.1564], ["As", "3a", 0, 0, 0.5485], ["As", "9b", 0.1887, 0.8113, 0.7117], ["S", "9b", 0.1487, 0.8513, 0.2618], ["S", "9b", 0.2487, 0.7513, 0.8768], ["S", "9b", 0.2687, 0.7313, 0.3542], ["S", "18c", 0.0326, 0.42, 0.5]], "relaxed_in": "r²SCAN+rVV10", "starting_structure": "a measured one from the Crystallography Open Database"}, "values": {"electron_mass_mₑ": 1.2, "electron_masses_by_direction_mₑ": {"in the ab plane": 1.2, "along c": 1.3}, "electron_density_of_states_mass_mₑ": 2.6, "effective_density_of_conduction_states_at_300_K_per_cm3": 1.1e+20, "conduction_bottom_at": "near k = (0, 1, 0.15)", "distance_to_the_next_conduction_band_eV": 0.0, "hole_mass_mₑ": 1.8, "hole_masses_by_direction_mₑ": {"in the ab plane": 3.7, "along c": 0.91}, "hole_density_of_states_mass_mₑ": 5.4, "effective_density_of_valence_states_at_300_K_per_cm3": 3.1e+20, "valence_top_at": "near k = (0.59, 0.01, 0.35)", "distance_to_the_next_valence_band_eV": 0.0}, "ground_state": {"method": "r²SCAN+rVV10", "program": "dft", "energy_above_hull_meV_per_atom": 3, "magnetic_order": "none"}, "notes_on_the_results": {"notes": ["HSE06 puts the conduction bottom at zone-boundary point k = (0, 1, 0.5), so the electrons' masses may differ from these.", "The remaining notes are on the crystal's structure and ground state.", "The ground state's band edges weren't searched for again with spin–orbit coupling, so its gap with that may be too wide."]}, "run_times": {"this_property": ["r²SCAN+rVV10 single point with band energies, 7 runs (28 atoms, 3×3×3 k-mesh): from 11 s (bands at 2 k-points) to 2.6 min (bands at 320 k-points) on 16 vCPUs (AMD EPYC), summing to 9.4 min.", "BoltzTraP2, band interpolation and Boltzmann transport (28 atoms, 12 bands, 459 irreducible k-points): 10 s on 4 vCPUs (AMD EPYC).", "Together these used 2.5 vCPU-hours."]}}